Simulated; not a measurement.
{"formula": "MgBeTe2", "space_group": "I-42d", "property": "Raman spectrum", "method": {"name": "harmonic modes at Γ, from force constants by displacements in r²SCAN+rVV10, and Born charges and Raman tensors by perturbation theory in r²SCAN, with Placzek's formula for a powder's areas at 532 nm and 300 K, off resonance", "program": "The DFT code, with our own scripts for the modes, their symmetries and their areas", "known_error": "In our tests on 40 insulators, half of 110 measured Raman lines were met within 1.4%, and nine in ten within 7%; the line of largest area was the one that is measured strongest in 8 of 10 crystals (whose spectra we took from memory), and no efficiency was set against a measured one."}, "notes": ["Strongest means of largest area. Widths aren't calculated, and a narrow line may stand taller.", "Only a few kinds of bond are examined in naming a mode's motion, so it may also stretch others.", "Polar modes are given at their transverse frequencies, with only the Raman area that is scattered within about 15 cm⁻¹ of those. Their longitudinal and oblique waves scatter at other frequencies, and are left out of the lines, the total and the shares.", "The values leave out spin–orbit coupling.", "The remaining notes are on the crystal's structure and ground state.", "The gap in r²SCAN+rVV10 is typically 20 to 30% too narrow, by our tests.", "With spin–orbit coupling a gap in r²SCAN+rVV10 is usually too narrow, so it needn't be nearer the real one than the gap without."], "caution": "Some of these results are doubtful; see the notes after them.", "structure": {"cell": {"a": 6.129, "c": 11.684}, "sites": [["Mg", "4a", 0, 0, 0], ["Be", "4b", 0, 0, 0.5], ["Te", "8d", 0.294, 0.25, 0.125]], "relaxed_in": "r²SCAN+rVV10", "starting_structure": "a calculated one, made by putting other elements into a structure from the Materials Project or the Crystallography Open Database and relaxing it with the learned potential PET-OMat"}, "values": {"lines_allowed_by_symmetry": 13, "strongest_line_cm-1": 128, "strongest_line_percent_of_area": 37, "strongest_line_efficiency_1e-9_per_cm_per_sr": 220, "total_efficiency_1e-9_per_cm_per_sr": 600, "lines": [{"frequency_cm-1": 68, "symmetry": "E", "area_percent_of_strongest": 6, "kinetic_energy_and_motion": "Te 87%"}, {"frequency_cm-1": 98, "symmetry": "B2", "area_percent_of_strongest": 48, "kinetic_energy_and_motion": "Te 85%"}, {"frequency_cm-1": 100, "symmetry": "B1", "area_percent_of_strongest": 7, "kinetic_energy_and_motion": "Te 82%, Mg 15%"}, {"frequency_cm-1": 102, "symmetry": "E", "area_percent_of_strongest": "<1", "kinetic_energy_and_motion": "Te 94%"}, {"frequency_cm-1": 128, "symmetry": "A1", "area_percent_of_strongest": 100, "kinetic_energy_and_motion": "Te 100%"}, {"frequency_cm-1": 232, "symmetry": "B2", "area_percent_of_strongest": 4, "kinetic_energy_and_motion": "Mg 79%, Te 21%"}, {"frequency_cm-1": 248, "symmetry": "B1", "area_percent_of_strongest": "<1", "kinetic_energy_and_motion": "Mg 81%, Te 17%"}, {"frequency_cm-1": 256, "symmetry": "E", "area_percent_of_strongest": 2, "kinetic_energy_and_motion": "Mg 87%"}, {"frequency_cm-1": 262, "symmetry": "E", "area_percent_of_strongest": 8, "kinetic_energy_and_motion": "Mg 88%"}, {"frequency_cm-1": 394, "symmetry": "E", "area_percent_of_strongest": 10, "kinetic_energy_and_motion": "Be 95%; stretches Be–Te"}, {"frequency_cm-1": 402, "symmetry": "B2", "area_percent_of_strongest": 24, "kinetic_energy_and_motion": "Be 93%; stretches Be–Te"}, {"frequency_cm-1": 430, "symmetry": "E", "area_percent_of_strongest": 57, "kinetic_energy_and_motion": "Be 97%; stretches Be–Te"}, {"frequency_cm-1": 456, "symmetry": "B1", "area_percent_of_strongest": 2, "kinetic_energy_and_motion": "Be 96%; stretches Be–Te"}], "optical_modes_by_where_symmetry_allows_them": {"Raman": "A1 + 3B1", "Raman and infrared": "3B2 + 6E", "neither Raman nor infrared": "2A2"}, "mean_electronic_permittivity": 5.96}, "ground_state": {"method": "r²SCAN+rVV10", "program": "dft", "energy_above_hull_meV_per_atom": 38, "magnetic_order": "none"}, "notes_on_the_results": {"notes": ["In the vibration at 128 cm⁻¹, with the largest move of an atom taken as 0.1 Å, the first-order changes of length include +0.05 Å for Be–Te (2.46 Å long) and −0.06 Å for Mg–Te (2.78 Å long).", "With a least direct gap of only 2.47 eV in r²SCAN+rVV10, the Raman strengths are rough, and in our test a gap of 1.2 eV gave ZnO the wrong strongest line. They grow fast as a gap narrows, so any error in the gap shows in them, and a laser of 2.33 eV that is near the real gap, or above it, gives other strengths, by resonance.", "A separate calculation of its harmonic spectrum, by frozen waves, found no imaginary mode at its own wavevectors."]}, "run_times": {"this_property": ["r²SCAN+rVV10 finite-difference Γ-point phonons with their ground state (8 atoms, 75 k-points): 2.0 min on 4 vCPUs (Intel Xeon 6975P-C).", "r²SCAN DFPT permittivity and Born charges with their ground state (8 atoms, 75 k-points, further k-points of its own for the field's response): 8 s on 16 vCPUs (AMD EPYC).", "r²SCAN DFPT Raman tensors and χ⁽²⁾ with their ground state (8 atoms, 4×4×4 k-mesh, 7×7×7 k-mesh for the density and further k-points of its own for the field's response): 84 s on 16 vCPUs (AMD EPYC).", "Together these used 33 vCPU-minutes."]}}